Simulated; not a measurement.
{"material": "amorphous Zr₃₉Ti₃₅Si₂₆ oxide", "family": "amorphous high-κ oxides", "design": {"base": "Zr", "second": "Ti", "second_percent": 35, "third": "Si", "third_percent": 26, "fourth": null, "fourth_percent": 0, "nitrogen": 0}, "nominal_atomic_percent": {"O": 66.67, "Si": 8.67, "Ti": 11.67, "Zr": 13.0}, "method": "One cell of this glass, which learned potentials quenched from the melt and DFT then relaxed. One cell's values scatter about the glass's. Springs kept the hot anions from pairing. So fast a quench leaves more disorder than a real glass has, and the composition may really crystallise or unmix. VASP then calculated the cells in r²SCAN+rVV10 at one k-point, without spin. A cell counts as relaxed if no force is over 0.15 eV/Å. A learned potential proposes how the ions follow a strain or a field, and directions in which it slides are pinned. That can leave one cell's modulus a fifth too high. The moduli are Voigt's averages, an upper bound. Neighbours are counted within 1.32 times the cation's usual distance to its three nearest anions, and their means are over the cations. The mean bond length averages each kind of bond's median. The formation energy is from the elements' crystals and molecules, whose runs had their own cutoff and k-meshes, with no correction. The electrons' responses are plain r²SCAN's. The spectrum is of independent electrons on a finer mesh, with the empty bands raised by HSE06's shift. Tauc's line is fitted where α is 30,000 to 200,000 per cm, and no gap is given where it ends well below the cells' lowest transitions. The index is at 633 nm, from ε∞ in a finite field, with that spectrum's dispersion.", "check_against_measurements": {"summary": "Against measurements on dense films and bulk glasses of oxides and oxynitrides, this method's mean error, and its root-mean-square error in a change, were: density 1% low and 5% (45 cases); Young's modulus 18% low and 21% (29 cases); index 1% high and 3% (34 cases); dielectric constant κ 3% low and 37% (76 cases); Tauc gap 13% low and 23% (31 cases, and 1 with no value). Over amorphous materials of all sorts, they were 1% high and 2% for 50 bond lengths, and 1% high and 13% for 53 coordination numbers. No formation energy or thermal conductivity was compared.", "properties": {"density": {"bar": "met", "least_change_taken_as_resolved": "12%"}, "Young's modulus": {"bar": "missed, with an error in a change of 21% (23% among films), against a bar of 11% and 64% for predicting no change", "least_change_taken_as_resolved": "26%"}, "refractive index": {"bar": "missed, with an error in a change of 4.1% among films, against a bar of 3.5% and 19% for predicting no change", "least_change_taken_as_resolved": "7%"}, "dielectric constant κ": {"bar": "missed, with an error in a change of 37% (45% among films), against a bar of 15% and 90% for predicting no change", "least_change_taken_as_resolved": "57%"}, "Tauc gap": {"bar": "missed, with an error in a change of 23%, against a bar of 9% and 39% for predicting no change", "least_change_taken_as_resolved": "26%"}, "mean bond length": {"bar": "missed, with an error in a change of 2.7% among films, against a bar of 2% and 22% for predicting no change", "least_change_taken_as_resolved": "4%"}, "mean coordination number": {"bar": "missed, with an error in a change of 13% (15% among films), against a bar of 10% and 69% for predicting no change", "least_change_taken_as_resolved": "17%"}}}, "known_limit": "In the comparison with measurements, five of nine films with much La or Zr had a calculated κ of 1.6 to 1.8 times the measured one, though two of LaLuO₃ had a third too little. So a rise in κ that comes from adding either may not be real.", "atoms_in_the_cell": {"O": 68, "Si": 9, "Ti": 12, "Zr": 13}, "density_g_per_cm3": 4.112, "youngs_modulus_gpa": 108.757, "mean_coordination": 5.353, "mean_bond_length_angstrom": 1.957, "formation_energy_ev_per_atom": -3.331, "static_dielectric_constant": 18.11, "refractive_index": 2.07, "tauc_gap_ev": 4.49, "bulk_modulus_gpa": 90.268, "shear_modulus_gpa": 41.855, "electronic_dielectric_constant": 4.118, "hse06_gap_between_levels_at_gamma_ev": 4.46, "failures": [], "structure_from_the_learned_potential": {"cubic_cell_side_angstrom": 10.79, "positions_angstrom": {"O": [[4.024, 7.493, 6.495], [6.88, 2.866, 3.548], [4.592, 2.549, 9.937], [1.949, 7.363, 8.394], [6.867, 10.656, 4.258], [1.103, 8.626, 5.772], [0.646, 5.047, 7.883], [4.592, 9.952, 2.305], [8.64, 7.24, 10.262], [4.155, 1.262, 4.109], [4.45, 4.208, 5.454], [3.803, 5.163, 7.933], [6.622, 8.736, 0.359], [2.492, 7.068, 2.086], [8.793, 5.459, 8.309], [8.102, 3.584, 6.527], [8.182, 10.095, 9.635], [1.208, 9.451, 9.912], [9.131, 1.708, 4.984], [6.433, 4.214, 8.148], [1.76, 6.077, 5.622], [10.159, 2.18, 2.615], [3.282, 9.56, 8.254], [7.218, 6.423, 1.4], [6.327, 4.124, 0.281], [5.411, 9.912, 6.327], [3.795, 6.375, 4.211], [8.348, 10.31, 2.255], [7.816, 8.943, 6.056], [4.963, 2.355, 1.698], [0.288, 0.182, 6.684], [10.622, 0.73, 0.132], [8.244, 8.084, 3.36], [3.099, 0.584, 6.759], [9.151, 4.639, 0.666], [3.294, 9.146, 4.459], [5.171, 1.946, 7.468], [10.3, 4.021, 4.87], [10.131, 8.145, 8.222], [10.479, 2.675, 7.056], [5.047, 7.511, 2.096], [8.527, 5.459, 3.499], [7.089, 6.091, 6.316], [1.842, 2.506, 8.196], [7.272, 1.967, 9.436], [0.104, 7.46, 3.413], [10.377, 8.998, 1.102], [6.461, 0.393, 0.761], [3.443, 8.244, 10.497], [3.33, 4.7, 0.132], [2.105, 9.584, 1.971], [10.376, 3.52, 9.543], [5.511, 10.491, 9.27], [10.109, 9.978, 4.267], [0.45, 6.186, 10.586], [3.032, 3.683, 2.725], [5.669, 5.084, 3.069], [8.004, 2.444, 1.327], [2.105, 1.271, 2.133], [7.464, 0.729, 6.775], [6.123, 7.609, 4.275], [1.597, 0.263, 4.577], [2.733, 0.802, 10.459], [1.833, 2.773, 5.195], [1.108, 3.384, 0.967], [5.995, 6.53, 9.782], [9.631, 6.714, 5.627], [0.745, 5.025, 2.935]], "Si": [[0.532, 3.489, 8.212], [6.917, 10.308, 5.882], [0.499, 10.104, 5.352], [7.608, 4.987, 7.349], [7.074, 7.159, 0.004], [5.178, 6.579, 3.427], [6.714, 10.2, 10.289], [9.483, 3.004, 5.817], [2.454, 8.594, 9.244]], "Ti": [[9.696, 5.482, 9.966], [6.279, 2.235, 0.227], [1.602, 1.519, 6.491], [3.588, 5.62, 6.205], [3.578, 8.498, 1.473], [10.134, 5.741, 4.07], [6.858, 2.219, 7.7], [1.394, 10.728, 0.613], [9.748, 8.939, 2.801], [3.784, 9.22, 6.364], [7.847, 7.378, 5.209], [3.119, 0.047, 3.389]], "Zr": [[2.053, 7.489, 4.156], [3.211, 2.626, 0.803], [1.71, 5.437, 1.133], [0.437, 6.925, 7.155], [3.972, 0.829, 8.641], [1.141, 3.014, 3.365], [4.799, 3.165, 3.783], [9.984, 2.584, 0.594], [6.571, 9.274, 2.641], [8.25, 1.365, 3.238], [9.812, 9.032, 9.926], [4.94, 4.831, 9.534], [7.407, 4.512, 2.013]]}}, "structure_relaxed_by_dft": {"cubic_cell_side_angstrom": 10.778, "positions_angstrom": {"O": [[3.995, 7.483, 6.48], [6.87, 2.851, 3.572], [4.584, 2.553, 9.936], [1.937, 7.354, 8.364], [6.861, 10.638, 4.259], [1.085, 8.607, 5.768], [0.702, 5.013, 7.838], [4.575, 9.941, 2.304], [8.631, 7.242, 10.262], [4.15, 1.253, 4.109], [4.433, 4.209, 5.452], [3.801, 5.155, 7.925], [6.596, 8.728, 0.365], [2.481, 7.058, 2.079], [8.845, 5.49, 8.255], [8.12, 3.59, 6.519], [8.16, 10.091, 9.634], [1.215, 9.444, 9.902], [9.138, 1.695, 4.978], [6.473, 4.22, 8.166], [1.732, 6.065, 5.589], [10.149, 2.168, 2.595], [3.276, 9.562, 8.245], [7.196, 6.423, 1.408], [6.322, 4.117, 0.287], [5.41, 9.906, 6.335], [3.781, 6.372, 4.205], [8.346, 10.295, 2.24], [7.813, 8.933, 6.055], [4.958, 2.356, 1.702], [0.277, 0.171, 6.696], [10.608, 0.745, 0.095], [8.234, 8.076, 3.348], [3.105, 0.59, 6.747], [9.134, 4.64, 0.668], [3.292, 9.142, 4.464], [5.183, 1.97, 7.483], [10.302, 4.014, 4.86], [10.119, 8.144, 8.212], [10.485, 2.657, 7.049], [5.029, 7.5, 2.091], [8.529, 5.451, 3.491], [7.076, 6.08, 6.295], [1.86, 2.48, 8.205], [7.269, 1.966, 9.444], [0.106, 7.455, 3.398], [10.387, 9.013, 1.094], [6.449, 0.384, 0.792], [3.437, 8.204, 10.471], [3.333, 4.689, 0.133], [2.101, 9.571, 1.968], [10.362, 3.522, 9.524], [5.481, 10.496, 9.281], [10.073, 9.961, 4.272], [0.452, 6.181, 10.552], [3.022, 3.682, 2.718], [5.661, 5.075, 3.071], [7.985, 2.441, 1.335], [2.087, 1.268, 2.142], [7.471, 0.732, 6.776], [6.118, 7.603, 4.268], [1.576, 0.254, 4.576], [2.737, 0.795, 10.465], [1.828, 2.761, 5.192], [1.108, 3.377, 0.952], [5.994, 6.519, 9.762], [9.617, 6.709, 5.606], [0.739, 5.01, 2.91]], "Si": [[0.551, 3.472, 8.209], [6.915, 10.299, 5.883], [0.478, 10.086, 5.358], [7.626, 4.994, 7.334], [7.057, 7.157, 0.007], [5.168, 6.572, 3.426], [6.692, 10.191, 10.287], [9.49, 2.993, 5.81], [2.448, 8.579, 9.222]], "Ti": [[9.669, 5.51, 9.971], [6.271, 2.223, 0.246], [1.597, 1.507, 6.479], [3.559, 5.603, 6.205], [3.564, 8.482, 1.46], [10.141, 5.734, 4.056], [6.874, 2.222, 7.703], [1.381, 10.727, 0.621], [9.737, 8.934, 2.787], [3.78, 9.214, 6.363], [7.839, 7.373, 5.197], [3.116, 0.039, 3.384]], "Zr": [[2.052, 7.491, 4.159], [3.199, 2.621, 0.803], [1.717, 5.429, 1.124], [0.413, 6.894, 7.144], [3.946, 0.849, 8.632], [1.132, 2.996, 3.357], [4.793, 3.156, 3.781], [9.956, 2.587, 0.577], [6.563, 9.269, 2.63], [8.245, 1.356, 3.236], [9.811, 9.049, 9.9], [4.941, 4.811, 9.527], [7.396, 4.515, 2.017]]}}, "run_times": ["melt and quench on the learned potential PET-MAD-S 1.6 (with VASP's single points, to correct its pressure), 6 runs (96 to 102 atoms): 8,223 to 9,243 s each on 4 vCPUs (AMD EPYC).", "r²SCAN+rVV10 relaxation in VASP, 6 runs (96 to 102 atoms): 438 to 1,102 s each on 16 vCPUs (AMD EPYC, Intel Xeon).", "r²SCAN response to a field in VASP, 4 runs (96 to 102 atoms): 1,314 to 1,744 s each on 16 vCPUs (AMD EPYC, Intel Xeon).", "r²SCAN+rVV10 force constants in VASP, 4 runs (96 to 102 atoms): 566 to 881 s each on 16 vCPUs (AMD EPYC, Intel Xeon).", "r²SCAN+rVV10 elastic constants in VASP, 6 runs (96 to 102 atoms): 742 to 1,659 s each on 16 vCPUs (AMD EPYC, Intel Xeon).", "HSE06 levels in VASP, 4 runs (96 to 102 atoms): 204 to 336 s each on 16 vCPUs (AMD EPYC, Intel Xeon).", "r²SCAN optical spectrum in VASP, 4 runs (96 to 102 atoms): 632 to 1,307 s each on 16 vCPUs (AMD EPYC, Intel Xeon)."]}